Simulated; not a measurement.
{"formula": "Mg3MnO2(BO3)2", "space_group": "C2/m", "property": "electric field gradients and quadrupole couplings", "method": {"name": "r²SCAN+U (U = 1.7 eV on Mn)", "program": "dft", "known_error": "In our tests on 74 crystals, none a known magnet or with a U, 83 quadrupole couplings lay typically 10% from the measured ones, but small ones can be far off, and in four salts with nearly degenerate d orbitals Fe's Mössbauer splittings were mostly 1.6 to 3 times too large."}, "notes": ["The gradients are for atoms at rest. Vzz is the tensor's principal value of largest size. A coupling is the size of eQVzz/h, for the isotope's tabulated quadrupole moment Q (Stone, IAEA, INDC(NDS)-0833, 2021). A site's number counts its element's sites in the structure's order.", "The gradients are those of the magnetic state, whose order, uneven filling of the orbitals or slight distortion can give a site a gradient or an asymmetry that the structure's symmetry forbids. Where it makes a site's atoms differ, the largest is given. An NQR line leaves out the hyperfine field of that order, which would split it.", "The remaining notes are on the crystal's structure and ground state.", "In our tests on oxides, the gap in r²SCAN with a U missed measured ones by 0.5 eV on average, and was about as often too wide as too narrow.", "r²SCAN+U can choose the wrong magnetic order, or give one to a crystal that really has none."], "caution": "Some of these results are doubtful; see the notes after them.", "values": {"sites": {"Mg1": {"Vzz_1e21_V_per_m2": -1.26, "asymmetry": 0.63, "isotope": "25Mg", "quadrupole_coupling_size_MHz": 6.06, "highest_NQR_line_MHz": 1.7}, "Mg2": {"Vzz_1e21_V_per_m2": 0.83, "asymmetry": 0.23, "isotope": "25Mg", "quadrupole_coupling_size_MHz": 3.98, "highest_NQR_line_MHz": 1.18}, "Mn": {"Vzz_1e21_V_per_m2": 2.15, "asymmetry": 0.89, "isotope": "55Mn", "quadrupole_coupling_size_MHz": 17.2, "highest_NQR_line_MHz": 4.62}, "B": {"Vzz_1e21_V_per_m2": 2.73, "asymmetry": 0.6, "Vzz_axis": "along b", "isotope": "11B", "quadrupole_coupling_size_MHz": 2.68, "highest_NQR_line_MHz": 1.42}, "O1": {"Vzz_1e21_V_per_m2": -7.25, "asymmetry": 0.65, "isotope": "17O", "quadrupole_coupling_size_MHz": 4.49, "highest_NQR_line_MHz": 1.26}, "O2": {"Vzz_1e21_V_per_m2": -5.87, "asymmetry": 0.96, "isotope": "17O", "quadrupole_coupling_size_MHz": 3.64, "highest_NQR_line_MHz": 0.969}, "O3": {"Vzz_1e21_V_per_m2": -7.3, "asymmetry": 0.64, "isotope": "17O", "quadrupole_coupling_size_MHz": 4.52, "highest_NQR_line_MHz": 1.27}, "O4": {"Vzz_1e21_V_per_m2": 6.8, "asymmetry": 0.34, "isotope": "17O", "quadrupole_coupling_size_MHz": 4.21, "highest_NQR_line_MHz": 1.24}}}, "structure": {"cell": {"a": 16.804, "b": 3.001, "c": 5.189, "beta": 90.85}, "sites": [["Mg", "2a", 0, 0, 0], ["Mg", "4i", 0.1839, 0, 0.3351], ["Mn", "2d", 0, 0.5, 0.5], ["B", "4i", 0.352, 0, 0.1626], ["O", "4i", 0.0567, 0, 0.3537], ["O", "4i", 0.3088, 0, 0.3815], ["O", "4i", 0.3244, 0, 0.92], ["O", "4i", 0.4376, 0, 0.1851]], "relaxed_in": "r²SCAN+U (U = 1.7 eV on Mn)", "starting_structure": "a guess, made by putting other elements into another crystal's structure, and relaxing or resizing it with learned potentials"}, "ground_state": {"method": "r²SCAN+U", "program": "dft", "energy_above_hull_meV_per_atom": 0, "magnetic_order": "ferromagnetic", "kind_of_order_is_decided_in_this_method": false}, "notes_on_the_results": {"notes": ["By Löwdin's projections, B's p orbital along the axis of Vzz holds 0.54 electrons, and the two across it 0.64 each on average. These counts move charge from anions to cations, so they compare only between sites with like neighbours, and to about 0.03 electron. In our tests an imbalance of under 0.2 electron followed the gradient poorly.", "Where the asymmetry is near 1, Vzz's sign and axis say little.", "The remaining notes are on the crystal's structure and ground state.", "The magnetic order is undecided, since the lowest states are too close to rank with confidence.", "The gap depends on the order: in r²SCAN+U and on the same k-points, another state, with opposed spins and no net moment, has a gap that is 0.05 eV wider."]}, "run_times": {"this_property": ["r²SCAN+U single point with electric field gradients (14 atoms, 336 k-points, spin-polarised): 19 s on 16 vCPUs (AMD EPYC).", "r²SCAN+U single point (14 atoms, 336 k-points, spin-polarised): 29 s on 16 vCPUs (AMD EPYC).", "Together these used 13 vCPU-minutes."]}}